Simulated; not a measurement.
{"formula": "Gd3Ni6Al2", "space_group": "Im-3m", "property": "optical response and colour of a metal", "method": {"name": "r²SCAN", "program": "dft", "known_error": "In our tests on 21 metals, its reflectance near 633 nm missed the measured one by 4 percentage points in the median, but by 19 to 28 in copper, TiN and AuAl₂, and in an earlier test by 38 in VN."}, "notes": ["The spectrum is that of independent particles, without local fields or spin–orbit coupling. The free electrons' damping isn't calculated, but taken as 0.1 eV. The transitions between bands are smeared by 0.1 eV, and their lifetimes, which would smooth peaks and dips, are left out.", "A reflectance is a flat surface's at normal incidence, and the colour is that of its mirror reflection in daylight. They and ε are means over polarisations. The film is free-standing and has that mean ε, and the sunlight is AM1.5G. The sphere is far smaller than the wavelength, and a value for a range is a mean over photon energy. The dip is the lowest clear local minimum from 390 to 750 nm, and its place is only rough.", "These are the figures of the magnetic order that is given, and can change much with that order. The plasma energy and colour can be far off if the moments are false. r²SCAN misplaces the f levels of Gd, so the transitions from or to them are unreliable.", "The lowest plasmon is taken as the first energy at which ε₁ rises through zero with an ε₂ under 2, or under 5 if that zero is sharp. The strongest peak of energy loss can lie far higher. Over 8 eV ε₁ often grazes zero, so the plasmon can be many eV wide, and another zero could have counted. Its energy hasn't been tested against measurement.", "The remaining notes are on the crystal's structure and ground state.", "r²SCAN can choose the wrong magnetic order in a metal."], "structure": {"cell": {"a": 8.914}, "sites": [["Gd", "12e", 0.2938, 0, 0], ["Ni", "24h", 0, 0.3329, 0.3329], ["Al", "8c", 0.25, 0.25, 0.25]], "relaxed_in": "r²SCAN", "starting_structure": "a measured one from the Crystallography Open Database"}, "values": {"unscreened_plasma_energy_of_free_electrons_eV": 2.28, "lowest_plasmon_eV": 14.01, "interband_onset_eV": null, "reflectance_percent": {"450 nm": 51, "550 nm": 62, "633 nm": 64, "650 nm": 65}, "permittivity_at_633_nm": {"ε1": -8.3, "ε2": 27}, "dip_in_reflectance": {"wavelength_nm": 390, "reflectance_percent": 45}, "interband_ε2": {"0.5 eV": 90, "0.75 eV": 57, "1 eV": 35, "1.25 eV": 26, "1.5 eV": 31, "2 eV": 25, "3 eV": 11, "5 eV": 6.1}, "plasmonic_quality_−ε1/ε2_at_633_nm": 0.31, "colour_CIELAB": {"L*": 83, "a*": -1, "b*": 10, "C*": 10}, "sunlight_absorbed_by_an_opaque_piece_percent": 40, "daylight_through_a_10_nm_film_percent": 22, "absorption_of_a_small_sphere_in_water_um2_per_um3": {"400 to 700 nm": 18, "700 to 1350 nm": 4.3}, "mean_interband_ε2_from_800_to_2500_nm": 44}, "ground_state": {"method": "r²SCAN", "program": "dft", "energy_above_hull_meV_per_atom": 0, "magnetic_order": "ferromagnetic"}, "notes_on_the_results": {"notes": ["The mean ε₁ first rises through zero at 0.23 eV, but with an ε₂ of 136 that is too damped to count as a plasmon. The lowest zero that is sharp, or has little loss, is the plasmon at 14.01 eV.", "Up to 8 eV, the mean ε₂ of the transitions between bands has a local peak of 35 at 1.7 eV. It is already over 1 at 0.3 eV, the lowest energy that is looked at, so no onset is given. A clear window, in which it stays under 1 just above the plasmon, is looked for only where the plasmon lies under 5 eV.", "The absorption of a small sphere of it in water has no strong, clear peak between 0.5 and 5 eV, but rises to 84 μm² per μm³ by 5 eV. The sphere's plasmon needs ε₁ near −3.5 and a small ε₂."]}, "run_times": {"this_property": ["r²SCAN single point with independent-particle optics (22 atoms, 256 k-points, 430 bands, k·p interpolation between the k-points, spin-polarised): 8.7 min on 16 vCPUs (Intel Xeon)."]}}